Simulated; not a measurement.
{"formula": "ThBi2", "space_group": "P4/nmm", "property": "surface energy and work function", "of": {"face": "(1 0 0)", "termination": "ThBi2, with ThBi2 at 2.26 Å beneath it as cut"}, "method": {"name": "r²SCAN+rVV10 on a slab", "program": "dft", "known_error": "In our r²SCAN tests, work functions were 0.2 eV too low on average and up to 0.7 (37 faces of 16 crystals), and five elements' mean surface energies within 21% of measurement; compounds' are untested."}, "notes": ["The surface stress is rough: in our test on one face of a metal, it went from 0.8 to 1.9 N/m with the mesh and the thickness.", "The cut breaks 14.2 Th–Bi (3.29 to 3.45 Å) and 4.7 Bi–Bi (3.20 Å) bonds per nm², for the two new faces together.", "The slab is bare and stoichiometric. A learned potential (PET-OMat) chose its cut and starting positions, from which r²SCAN+rVV10 relaxed it. A reconstruction may have been missed, and no other thickness was tried.", "The values leave out spin–orbit coupling."], "caution": "The crystal's structure or ground state is in some doubt; see the notes after the results.", "values": {"surface_energy_J_per_m2": 1.13, "work_function_eV": 4.29, "tensile_surface_stress_averaged_over_directions_N_per_m": 1.0, "outer_atoms_move_out_from_slab_middle_A": {"Th": -0.36, "Bi": 0.14}}, "structure": {"origin_choice": 2, "cell": {"a": 4.519, "c": 9.321}, "sites": [["Th", "2c", 0.25, 0.25, 0.2797], ["Bi", "2a", 0.75, 0.25, 0], ["Bi", "2c", 0.25, 0.25, 0.637]], "relaxed_in": "r²SCAN+rVV10", "starting_structure": "a measured one from the Crystallography Open Database", "slab": {"atoms": 24, "thickness_A": 18.1, "surface_cell": {"a": 4.52, "b": 9.32, "gamma": 90.0}}}, "ground_state": {"method": "r²SCAN+rVV10", "program": "dft", "energy_above_hull_meV_per_atom": 0, "magnetic_order": "none"}, "notes_on_the_results": {"notes": ["Another cut of this face gives 1.14 J/m².", "The remaining notes are on the crystal's structure and ground state.", "Learned potentials relaxed some other structures of this formula and put them higher, and DFT didn't calculate them, so one may still be lower."]}, "run_times": {"this_property": ["The learned potential PET-OMat, first guess at the structure, which DFT may not use (6 atoms): 9 s on 4 vCPUs (Intel Xeon).", "The learned potential PET-OMat, screening and relaxations of candidate slabs, 3 runs (at most 112 atoms): from 31 s (1 face) to 3.6 min (12 faces) on 16 vCPUs (AMD EPYC), summing to 4.9 min.", "r²SCAN+rVV10 relaxation in a fixed cell (12 atoms, 64 k-points, cell with vacuum, 5 steps): 41 s on 4 vCPUs (Intel Xeon 6975P-C).", "r²SCAN+rVV10 relaxation in a fixed cell, 3 runs (cell with vacuum): from 27 s (24 atoms, 32 k-points, 5 steps) to 3.1 min (48 atoms, 16 k-points, 6 steps) on 16 vCPUs, summing to 4.3 min.", "r²SCAN+rVV10 single point, 3 runs: from 24 s (6 atoms, 1,008 k-points) to 53 s (6 atoms, 1,080 k-points) on 4 vCPUs (Intel Xeon), summing to 1.9 min.", "r²SCAN+rVV10 single point, 5 runs: from 26 s (12 atoms, 540 k-points) to 4.4 min (48 atoms, 36 k-points, cell with vacuum) on 16 vCPUs, summing to 6.8 min.", "Together these used 4.4 vCPU-hours.", "These runs were for 4 cuts of its faces together."]}}